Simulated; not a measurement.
{"material": "amorphous SiO₂/largely crystalline HfO₂ with an oxide layer of 75% La and 25% Mg", "family": "dipole layers between amorphous silica and largely crystalline hafnia", "design": {"dopant": "La", "codopant": "Mg", "share": 25}, "added_cations_1e14_per_cm2": {"La": 5.44, "Mg": 1.81}, "method": "Learned potentials made this structure. NEP89 quenched the two films, and PET-MAD relaxed them, and then, with every mass set to 25 u, melted the middle of the stack at 5000 K, held it at 3200 K for 4.5 ps, cooled it to 1400 K in 9 ps and then to 100 K, and relaxed it. r²SCAN at 500 eV (PAW, Γ point, dipole correction) then relaxed it for up to 12 steps, towards 0.12 eV/Å. Atoms tagged 0 stayed where the potentials put them, and those tagged 2 moved as one body. The undoped stacks' and crystalline oxides' values were calculated beforehand in the DFT code, with the same PAW files. A threshold shift is the vacuum step of a blank, which is the same stack with a layer of HfO₂, less this stack's.", "check_against_measurements": "This method missed its check: for six elements, differences between mean shifts were 0.32 V off, where 0.25 was allowed and predicting no change gives 0.44. That supports a large change's direction, and not its size. The other quantities are unchecked.", "limits": "There is no silicon channel, gate metal or fixed charge, and the layer was put at the interface by hand. The potentials have no explicit long-range electrostatics. PET-MAD's energies favour large dipoles more than r²SCAN's do, so it probably exaggerates differences between layers. The slab's free faces can set its gap. The melt's height is fixed by an assumed volume for each oxide, which the added thickness mostly repeats.", "note": "This is one small glass. Its step scatters from glass to glass by 0.6 to 1.2 V, depending on the layer, so only the mean of many is a prediction. A state's shares are as the DFT code divides it among the atoms, and another division would give other shares.", "zero_of_the_shifts": "The blank only adds HfO₂ to HfO₂, which should shift nothing, yet its vacuum step lies 0.26 ± 0.05 V from that of the stack with no layer, for an unknown cause. So the zero of these shifts is unsure by about that much, and those from the blank were mostly more negative than the measured ones.", "threshold_shift_of_all_cells_V": {"mean": -0.544, "standard_error": 0.069, "cells": 126, "mean_from_the_stack_with_no_layer": -0.279}, "r2SCAN": {"vacuum_step_hafnia_less_silica_eV": -1.909, "slab_gap_eV": 3.605, "highest_filled_state_shares": {"Si": 0.05, "O": 0.95, "Hf": 0.0, "La": 0.0, "Mg": 0.0}, "lowest_empty_state_shares": {"Si": 0.0, "O": 0.39, "Hf": 0.61, "La": 0.0, "Mg": 0.0}, "threshold_shift_V": 0.308, "largest_force_left_eV_per_angstrom": 0.104, "dopants": {"La": {"effective_coordination_number": 5.62, "oxygen_bond_angstrom": 2.436, "share_of_its_oxygens_on_Si": 0.48, "share_of_its_oxygens_on_Hf": 0.56}, "Mg": {"effective_coordination_number": 3.94, "oxygen_bond_angstrom": 1.97, "share_of_its_oxygens_on_Si": 0.75, "share_of_its_oxygens_on_Hf": 0.12}}, "Si_O_Si_bridges": 42, "oxygens_on_one_Si": 13, "O_O_bonds": 0}, "structure_from_the_learned_potentials": {"cell_angstrom": [10.5, 10.5, 29.0], "elements": "Si Si Si Si O Si O O O O O O O O Si O Si O O O O Si Si O Si O Si Si O Si O Si O O Si O O Si Si O Si O O O Si O Si O O O O O O O O Si O O O Si O O O O O O Si O O O Si O O O O Hf Hf Hf O O Hf O Hf O Hf O O Hf O O Hf Hf O O Hf Hf O O Hf Hf O O O O Hf O O Hf O Hf O O Hf O O O O O O O Hf O O O O Hf Hf O O O O O Hf Hf O O O O O O O O Hf Hf La La O O O La La La Mg O O La O O O O O O Mg", "tags": "1011010101001010100110011001000000101001000111001101111100101101010111101222222221111221111221211111112211122121212122121112112122111222121222221111111111111111111", "positions_angstrom": [[0.969, 1.608, 15.225], [0.029, 0.477, 6.268], [5.684, 1.207, 10.736], [1.32, 0.922, 9.868], [0.359, 4.674, 5.629], [8.671, 1.563, 10.464], [9.82, 3.483, 7.651], [7.065, 1.478, 10.099], [0.684, 6.24, 7.839], [8.211, 6.533, 14.621], [0.181, 1.954, 5.617], [3.672, 9.9, 7.92], [10.013, 7.429, 10.201], [10.15, 7.222, 5.64], [4.452, 3.895, 9.568], [7.643, 7.976, 5.718], [10.291, 6.149, 9.207], [6.54, 6.491, 7.516], [8.519, 3.264, 5.348], [5.051, 10.485, 9.94], [0.879, 8.68, 12.01], [5.299, 6.483, 8.528], [2.772, 0.63, 7.319], [1.608, 4.427, 12.562], [8.009, 8.05, 13.959], [7.267, 3.893, 7.57], [9.726, 9.904, 8.789], [1.941, 5.153, 11.088], [4.418, 3.445, 8.019], [9.18, 8.419, 6.144], [9.658, 9.838, 5.469], [4.358, 3.107, 6.449], [4.987, 6.878, 5.437], [2.139, 1.494, 8.547], [0.244, 5.018, 13.47], [1.559, 10.446, 6.477], [3.129, 8.42, 13.196], [0.732, 6.16, 6.209], [6.57, 6.749, 5.928], [5.138, 7.961, 9.174], [3.713, 6.039, 6.1], [9.44, 8.628, 7.764], [3.912, 6.239, 7.704], [4.856, 2.644, 10.534], [4.208, 9.286, 9.342], [2.495, 6.625, 11.368], [8.556, 4.02, 8.525], [9.779, 0.637, 7.713], [6.471, 8.448, 13.974], [10.438, 6.377, 12.653], [2.232, 6.563, 5.707], [0.005, 1.758, 10.375], [5.362, 5.26, 9.617], [8.715, 8.24, 12.482], [8.609, 3.183, 9.878], [10.087, 7.712, 11.806], [7.074, 5.351, 5.277], [8.817, 5.601, 8.848], [8.688, 1.614, 12.12], [9.993, 3.36, 6.04], [0.627, 5.124, 10.167], [2.323, 1.082, 11.124], [3.708, 4.437, 5.752], [0.766, 9.936, 9.398], [3.584, 1.677, 6.36], [9.691, 3.863, 13.231], [7.146, 3.866, 5.946], [3.054, 4.239, 10.366], [3.097, 8.92, 10.47], [8.789, 10.401, 9.968], [2.431, 8.207, 11.746], [5.812, 2.971, 5.715], [1.007, 2.525, 19.136], [0.772, 6.667, 23.67], [7.775, 6.667, 23.663], [4.275, 0.048, 22.192], [6.024, 2.713, 23.293], [7.774, 0.05, 22.194], [6.024, 4.183, 21.9], [9.526, 6.712, 21.707], [9.523, 2.712, 23.299], [5.609, 0.598, 17.791], [4.404, 9.393, 18.131], [4.327, 0.202, 20.061], [9.826, 7.037, 15.938], [6.026, 6.711, 21.707], [9.525, 4.184, 21.909], [2.638, 9.27, 14.941], [9.452, 8.211, 17.612], [2.585, 5.324, 18.139], [9.556, 6.964, 19.469], [7.775, 5.298, 22.19], [7.77, 3.86, 23.72], [5.559, 3.451, 14.166], [0.775, 5.3, 22.195], [9.683, 1.465, 19.532], [0.669, 5.641, 20.095], [9.772, 0.308, 17.89], [4.438, 4.447, 18.429], [0.7, 9.424, 17.619], [6.056, 5.812, 17.973], [9.082, 3.066, 18.504], [2.521, 1.464, 21.71], [2.523, 9.436, 21.909], [5.889, 1.517, 19.576], [4.119, 7.915, 19.419], [5.496, 0.949, 12.319], [0.772, 0.05, 22.196], [6.026, 1.46, 21.71], [6.248, 7.134, 19.554], [2.52, 6.714, 21.712], [4.434, 4.251, 16.466], [4.274, 5.299, 22.191], [3.801, 0.364, 14.449], [4.276, 6.665, 23.665], [3.892, 8.725, 16.311], [9.523, 9.435, 21.904], [4.275, 3.858, 23.718], [6.221, 8.531, 18.02], [6.025, 9.432, 21.903], [2.449, 1.255, 19.604], [7.875, 5.561, 19.907], [7.729, 0.726, 19.871], [0.774, 1.418, 23.67], [0.423, 5.424, 15.046], [7.775, 4.467, 18.066], [2.524, 2.712, 23.296], [7.967, 8.075, 19.885], [7.773, 9.109, 23.72], [0.771, 9.11, 23.721], [6.267, 3.312, 18.832], [9.468, 5.747, 17.615], [2.428, 6.637, 19.626], [2.523, 7.963, 23.297], [4.275, 9.107, 23.719], [0.774, 3.86, 23.723], [0.734, 0.174, 20.117], [7.774, 1.417, 23.669], [4.299, 5.514, 20.133], [4.273, 1.416, 23.664], [2.524, 4.185, 21.906], [9.524, 1.463, 21.713], [6.025, 7.961, 23.293], [9.523, 7.961, 23.293], [7.888, 2.529, 14.17], [5.865, 5.476, 15.226], [1.229, 1.652, 13.626], [2.154, 2.476, 15.968], [6.688, 0.757, 15.201], [0.715, 3.911, 17.295], [7.731, 9.98, 16.947], [4.652, 2.023, 15.991], [5.663, 10.204, 13.811], [1.093, 8.074, 16.038], [1.014, 8.006, 19.087], [3.397, 2.178, 12.688], [2.514, 10.372, 18.104], [3.875, 2.558, 18.929], [7.449, 4.138, 16.129], [1.168, 0.031, 15.714], [8.93, 8.805, 15.105], [10.041, 2.219, 15.664], [0.017, 2.328, 12.27]]}, "structure_after_r2SCAN": {"cell_angstrom": [10.5, 10.5, 29.0], "elements": "Si Si Si Si O Si O O O O O O O O Si O Si O O O O Si Si O Si O Si Si O Si O Si O O Si O O Si Si O Si O O O Si O Si O O O O O O O O Si O O O Si O O O O O O Si O O O Si O O O O Hf Hf Hf O O Hf O Hf O Hf O O Hf O O Hf Hf O O Hf Hf O O Hf Hf O O O O Hf O O Hf O Hf O O Hf O O O O O O O Hf O O O O Hf Hf O O O O O Hf Hf O O O O O O O O Hf Hf La La O O O La La La Mg O O La O O O O O O Mg", "tags": "1011010101001010100110011001000000101001000111001101111100101101010111101222222221111221111221211111112211122121212122121112112122111222121222221111111111111111111", "positions_angstrom": [[1.046, 1.742, 15.076], [0.029, 0.477, 6.268], [5.775, 1.221, 10.635], [1.335, 0.898, 9.85], [0.359, 4.674, 5.629], [8.707, 1.565, 10.406], [9.82, 3.483, 7.651], [7.127, 1.477, 9.92], [0.684, 6.24, 7.839], [8.252, 6.636, 14.487], [0.181, 1.954, 5.617], [3.672, 9.9, 7.92], [10.052, 7.454, 10.139], [10.15, 7.222, 5.64], [4.48, 3.909, 9.548], [7.643, 7.976, 5.718], [10.294, 6.143, 9.193], [6.54, 6.491, 7.516], [8.519, 3.264, 5.348], [5.121, 10.488, 9.881], [0.907, 8.745, 11.942], [5.299, 6.483, 8.528], [2.772, 0.63, 7.319], [1.671, 4.546, 12.538], [8.028, 8.142, 13.822], [7.267, 3.893, 7.57], [9.726, 9.904, 8.789], [1.975, 5.194, 11.035], [4.418, 3.445, 8.019], [9.18, 8.419, 6.144], [9.658, 9.838, 5.469], [4.358, 3.107, 6.449], [4.987, 6.878, 5.437], [2.139, 1.494, 8.547], [0.277, 5.103, 13.373], [1.559, 10.446, 6.477], [3.17, 8.435, 13.1], [0.732, 6.16, 6.209], [6.57, 6.749, 5.928], [5.152, 7.958, 9.176], [3.713, 6.039, 6.1], [9.44, 8.628, 7.764], [3.912, 6.239, 7.704], [4.938, 2.658, 10.468], [4.247, 9.299, 9.315], [2.529, 6.676, 11.24], [8.556, 4.02, 8.525], [9.779, 0.637, 7.713], [6.48, 8.506, 13.874], [10.461, 6.483, 12.604], [2.232, 6.563, 5.707], [0.019, 1.759, 10.303], [5.385, 5.269, 9.622], [8.71, 8.321, 12.339], [8.636, 3.218, 9.896], [10.106, 7.792, 11.725], [7.074, 5.351, 5.277], [8.817, 5.601, 8.848], [8.712, 1.634, 12.054], [9.993, 3.36, 6.04], [0.642, 5.118, 10.149], [2.35, 1.06, 11.084], [3.708, 4.437, 5.752], [0.774, 9.923, 9.372], [3.584, 1.677, 6.36], [9.723, 3.962, 13.083], [7.146, 3.866, 5.946], [3.095, 4.234, 10.376], [3.119, 8.985, 10.423], [8.819, 10.373, 9.996], [2.447, 8.246, 11.666], [5.812, 2.971, 5.715], [1.07, 2.682, 18.955], [0.84, 6.826, 23.434], [7.843, 6.826, 23.427], [4.343, 0.207, 21.957], [6.092, 2.872, 23.057], [7.842, 0.209, 21.958], [6.092, 4.342, 21.665], [9.594, 6.871, 21.472], [9.591, 2.872, 23.064], [5.673, 0.719, 17.596], [4.459, 9.527, 17.934], [4.389, 0.357, 19.845], [9.889, 7.178, 15.758], [6.094, 6.87, 21.472], [9.593, 4.343, 21.673], [2.685, 9.374, 14.786], [9.526, 8.358, 17.422], [2.662, 5.479, 17.916], [9.619, 7.113, 19.251], [7.843, 5.457, 21.954], [7.838, 4.02, 23.485], [5.573, 3.52, 13.95], [0.843, 5.459, 21.96], [9.754, 1.627, 19.3], [0.735, 5.785, 19.868], [9.84, 0.462, 17.682], [4.513, 4.604, 18.189], [0.761, 9.582, 17.424], [6.123, 5.954, 17.74], [9.148, 3.22, 18.279], [2.589, 1.623, 21.475], [2.591, 9.595, 21.673], [5.952, 1.672, 19.347], [4.177, 8.069, 19.233], [5.617, 1.002, 12.217], [0.84, 0.21, 21.96], [6.094, 1.62, 21.474], [6.298, 7.262, 19.329], [2.588, 6.874, 21.476], [4.469, 4.412, 16.235], [4.342, 5.458, 21.956], [3.862, 0.46, 14.306], [4.344, 6.824, 23.43], [3.925, 8.807, 16.151], [9.591, 9.594, 21.668], [4.343, 4.017, 23.483], [6.265, 8.653, 17.811], [6.093, 9.592, 21.668], [2.518, 1.413, 19.369], [7.929, 5.702, 19.689], [7.792, 0.874, 19.634], [0.842, 1.577, 23.435], [0.467, 5.513, 14.94], [7.839, 4.614, 17.834], [2.592, 2.871, 23.06], [8.019, 8.211, 19.66], [7.841, 9.268, 23.485], [0.839, 9.269, 23.486], [6.335, 3.45, 18.584], [9.518, 5.894, 17.414], [2.494, 6.784, 19.394], [2.591, 8.122, 23.061], [4.343, 9.266, 23.484], [0.842, 4.02, 23.487], [0.809, 0.319, 19.884], [7.842, 1.577, 23.434], [4.379, 5.662, 19.905], [4.341, 1.575, 23.429], [2.592, 4.344, 21.671], [9.592, 1.623, 21.478], [6.093, 8.12, 23.057], [9.591, 8.121, 23.058], [7.91, 2.627, 14.022], [5.907, 5.586, 14.949], [1.293, 1.779, 13.482], [2.245, 2.592, 15.812], [6.762, 0.856, 15.058], [0.785, 4.067, 17.094], [7.788, 10.101, 16.802], [4.719, 2.159, 15.835], [5.728, 10.284, 13.711], [1.147, 8.204, 15.848], [1.093, 8.148, 18.876], [3.473, 2.252, 12.557], [2.588, 10.528, 17.884], [3.957, 2.704, 18.682], [7.488, 4.237, 15.917], [1.221, 0.16, 15.544], [8.97, 8.926, 14.924], [10.138, 2.389, 15.513], [0.031, 2.404, 12.164]]}, "run_times": ["melt and quench of 2 cells with the learned potential PET-MAD, 64 runs (163 atoms): 2,056 to 5,463 s each on 4 vCPUs (AMD EPYC, Intel Xeon).", "r²SCAN relaxation, 126 runs (163 atoms): 130 to 1,142 s each on 16 vCPUs (AMD EPYC, Intel Xeon).", "HSE06 single point, 4 runs (163 atoms): 418 to 1,018 s each on 16 vCPUs (AMD EPYC, Intel Xeon)."]}